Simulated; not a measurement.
{"formula": "Ni7PdSi8", "space_group": "P-1", "property": "pair of antisites", "of": {"defect": "Ni and Pd on each other's sites", "charge": 0}, "method": {"name": "r²SCAN supercell, relaxed in a fixed cell", "program": "dft", "known_error": "It wasn't checked against measurement; in seven tests a larger cell changed it by up to 0.34 eV, and may change it by more where the two atoms aren't neighbours or leave their sites."}, "notes": ["Two nearby atoms of unlike elements, from among Ni, Pd and Si, were exchanged in a supercell of 64 atoms that repeats every 8.8 Å, and all atoms were relaxed in the fixed cell.", "An element's sites are numbered in the order in which the structure lists them."], "structure": {"cell": {"a": 7.653, "b": 7.67, "c": 8.481, "alpha": 114.39, "beta": 114.27, "gamma": 94.95}, "sites": [["Ni", "2i", 0.029, 0.3393, 0.3773], ["Ni", "2i", 0.1616, 0.9668, 0.6213], ["Ni", "2i", 0.2247, 0.9147, 0.1267], ["Ni", "2i", 0.2777, 0.5907, 0.8701], ["Ni", "2i", 0.3405, 0.5273, 0.3751], ["Ni", "2i", 0.4137, 0.2195, 0.1277], ["Ni", "2i", 0.4686, 0.1564, 0.6196], ["Pd", "2i", 0.0921, 0.2783, 0.8748], ["Si", "2i", 0.064, 0.6349, 0.382], ["Si", "2i", 0.1118, 0.1894, 0.1309], ["Si", "2i", 0.1414, 0.0673, 0.3821], ["Si", "2i", 0.2111, 0.622, 0.1345], ["Si", "2i", 0.3063, 0.8897, 0.8744], ["Si", "2i", 0.3629, 0.4448, 0.6257], ["Si", "2i", 0.4016, 0.3053, 0.8747], ["Si", "2i", 0.4418, 0.8598, 0.6236]], "relaxed_in": "r²SCAN", "starting_structure": "an ordered model of a disordered alloy, made by putting other elements into a structure from the Materials Project or the Crystallography Open Database and relaxing it with the learned potential PET-OMat"}, "values": {"energy_to_exchange_two_nearby_atoms_eV": -0.02}, "ground_state": {"method": "r²SCAN", "program": "dft", "energy_above_hull_meV_per_atom": 21, "magnetic_order": "none"}, "notes_on_the_results": {"notes": ["The cheapest pair is Ni6–Pd (2.74 Å), whose exchange takes −0.02 eV. Since that is below zero, the crystal is lower with some atoms exchanged than in this order.", "The mean distance to the atoms that were nearest to each site goes from 2.36 to 2.45 Å with Pd on Ni6's site (6 Si) and from 2.44 to 2.35 Å with Ni on Pd's site (6 Si, which end at 2.30 to 2.46 Å).", "A learned potential (PET-OMat) gave DFT its first guesses, and found no other low minimum by pushing the atoms around this pair, leaving aside any in which it goes back. Also relaxed: Ni2–Pd (2.74 Å), 0.01 eV higher; Ni5–Pd (3.36 Å), 0.02 eV higher; Ni4–Pd (2.70 Å), 0.04 eV higher; Ni3–Pd (2.72 Å), 0.05 eV higher; Ni1–Pd (4.25 Å), 0.06 eV higher; Ni1–Pd (4.32 Å), 0.07 eV higher; Ni7–Pd (4.17 Å), 0.07 eV higher; Ni7–Pd (4.33 Å), 0.07 eV higher; Ni1–Pd (4.14 Å), 0.07 eV higher; Ni1–Pd (4.27 Å), 0.08 eV higher; Ni7–Pd (4.22 Å), 0.08 eV higher; Ni7–Pd (4.28 Å), 0.09 eV higher. Further pairs were relaxed only with that potential, which puts Pd–Si7 (2.36 Å), Ni6–Si2 (2.31 Å), Ni5–Si6 (2.26 Å) and 86 more higher, though it can misrank them."]}, "run_times": {"this_property": ["The learned potential PET-OMat, relaxations of a supercell with an antisite pair (64 atoms, 102 defect positions): 1.9 min on 16 vCPUs (AMD EPYC).", "r²SCAN relaxation in a fixed cell, 14 runs (64 atoms, 3×3×3 k-mesh, 4 steps): 68 to 93 s each on 16 vCPUs (AMD EPYC), summing to 19 min.", "r²SCAN single point, 41 runs: from 14 s (32 atoms, 54 k-points) to 7.7 min (64 atoms, 200 k-points) on 16 vCPUs (AMD EPYC), summing to 2.3 h.", "Together these used 42 vCPU-hours.", "Its runs, timed or not, include those on the perfect crystal."]}}